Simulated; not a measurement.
{"material": "amorphous Hf₅₆Ta₂₇Al₁₇ oxide", "family": "amorphous high-κ oxides", "design": {"base": "Hf", "second": "Ta", "second_percent": 27, "third": "Al", "third_percent": 17, "fourth": null, "fourth_percent": 0, "nitrogen": 0}, "nominal_atomic_percent": {"Al": 5.57, "Hf": 18.36, "O": 67.21, "Ta": 8.85}, "method": "One cell of this glass, which learned potentials quenched from the melt and DFT then relaxed. One cell's values scatter about the glass's. Springs kept the hot anions from pairing. So fast a quench leaves more disorder than a real glass has, and the composition may really crystallise or unmix. VASP then calculated the cells in r²SCAN+rVV10 at one k-point, without spin. A cell counts as relaxed if no force is over 0.15 eV/Å. A learned potential proposes how the ions follow a strain or a field, and directions in which it slides are pinned. That can leave one cell's modulus a fifth too high. The moduli are Voigt's averages, an upper bound. Neighbours are counted within 1.32 times the cation's usual distance to its three nearest anions, and their means are over the cations. The mean bond length averages each kind of bond's median. The formation energy is from the elements' crystals and molecules, whose runs had their own cutoff and k-meshes, with no correction. The electrons' responses are plain r²SCAN's. The spectrum is of independent electrons on a finer mesh, with the empty bands raised by HSE06's shift. Tauc's line is fitted where α is 30,000 to 200,000 per cm, and no gap is given where it ends well below the cells' lowest transitions. The index is at 633 nm, from ε∞ in a finite field, with that spectrum's dispersion.", "check_against_measurements": {"summary": "Against measurements on dense films and bulk glasses of oxides and oxynitrides, this method's mean error, and its root-mean-square error in a change, were: density 1% low and 5% (45 cases); Young's modulus 18% low and 21% (29 cases); index 1% high and 3% (34 cases); dielectric constant κ 3% low and 37% (76 cases); Tauc gap 13% low and 23% (31 cases, and 1 with no value). Over amorphous materials of all sorts, they were 1% high and 2% for 50 bond lengths, and 1% high and 13% for 53 coordination numbers. No formation energy or thermal conductivity was compared.", "properties": {"density": {"bar": "met", "least_change_taken_as_resolved": "12%"}, "Young's modulus": {"bar": "missed, with an error in a change of 21% (23% among films), against a bar of 11% and 64% for predicting no change", "least_change_taken_as_resolved": "26%"}, "refractive index": {"bar": "missed, with an error in a change of 4.1% among films, against a bar of 3.5% and 19% for predicting no change", "least_change_taken_as_resolved": "7%"}, "dielectric constant κ": {"bar": "missed, with an error in a change of 37% (45% among films), against a bar of 15% and 90% for predicting no change", "least_change_taken_as_resolved": "57%"}, "Tauc gap": {"bar": "missed, with an error in a change of 23%, against a bar of 9% and 39% for predicting no change", "least_change_taken_as_resolved": "26%"}, "mean bond length": {"bar": "missed, with an error in a change of 2.7% among films, against a bar of 2% and 22% for predicting no change", "least_change_taken_as_resolved": "4%"}, "mean coordination number": {"bar": "missed, with an error in a change of 13% (15% among films), against a bar of 10% and 69% for predicting no change", "least_change_taken_as_resolved": "17%"}}}, "atoms_in_the_cell": {"Al": 5, "Hf": 18, "O": 66, "Ta": 9}, "density_g_per_cm3": 7.802, "youngs_modulus_gpa": 118.562, "mean_coordination": 5.812, "mean_bond_length_angstrom": 2.033, "formation_energy_ev_per_atom": -3.432, "static_dielectric_constant": 13.667, "refractive_index": 1.989, "tauc_gap_ev": 5.24, "bulk_modulus_gpa": 99.142, "shear_modulus_gpa": 45.577, "electronic_dielectric_constant": 3.838, "hse06_gap_between_levels_at_gamma_ev": 4.845, "failures": [], "structure_from_the_learned_potential": {"cubic_cell_side_angstrom": 10.895, "positions_angstrom": {"Al": [[8.234, 2.212, 0.647], [5.339, 3.635, 0.208], [3.249, 6.823, 4.822], [7.394, 4.713, 2.091], [4.734, 6.28, 1.642]], "Hf": [[4.445, 6.732, 9.681], [9.835, 9.2, 3.448], [3.398, 1.9, 5.892], [0.616, 9.799, 0.583], [3.356, 4.838, 6.997], [2.008, 4.585, 10.82], [6.971, 9.365, 7.67], [5.828, 4.048, 4.694], [0.224, 6.692, 5.675], [10.446, 4.114, 2.817], [10.024, 6.601, 0.523], [10.848, 3.433, 6.168], [8.801, 1.293, 8.547], [3.136, 9.92, 8.749], [9.689, 4.377, 8.843], [4.336, 9.693, 1.19], [1.91, 7.18, 2.201], [0.356, 1.031, 3.934]], "O": [[1.614, 10.764, 10.027], [3.784, 3.482, 1.18], [1.77, 2.569, 10.663], [6.95, 0.602, 8.01], [9.097, 10.182, 7.232], [8.06, 9.301, 2.534], [7.344, 1.238, 2.054], [2.897, 1.435, 7.978], [6.023, 7.674, 8.598], [8.314, 7.678, 0.529], [7.663, 4.758, 8.603], [9.584, 10.434, 0.476], [0.038, 4.932, 4.617], [10.842, 8.311, 10.144], [4.451, 0.224, 5.702], [3.541, 0.661, 1.892], [4.241, 2.85, 3.906], [5.133, 9.667, 3.02], [2.918, 5.09, 9.145], [2.209, 6.351, 6.364], [0.309, 9.931, 4.9], [0.589, 3.209, 8.309], [0.766, 5.495, 1.767], [9.193, 0.293, 4.043], [3.015, 6.165, 0.721], [9.167, 2.824, 7.329], [4.243, 5.397, 5.199], [6.867, 5.324, 5.895], [3.078, 8.104, 9.31], [1.827, 10.013, 7.261], [5.267, 2.37, 9.878], [2.334, 1.242, 4.249], [5.104, 10.098, 8.285], [9.326, 6.433, 9.398], [9.245, 2.745, 10.018], [6.703, 2.055, 4.811], [0.121, 5.044, 10.324], [2.405, 8.943, 1.282], [2.032, 3.464, 6.144], [5.016, 5.597, 7.972], [10.815, 8.066, 1.852], [6.197, 10.129, 0.26], [5.317, 5.373, 0.051], [0.399, 10.602, 2.43], [5.874, 5.346, 2.695], [0.36, 1.281, 6.077], [1.568, 7.271, 4.168], [10.014, 2.675, 4.376], [7.008, 3.544, 0.811], [10.716, 0.624, 8.536], [7.746, 3.883, 3.594], [9.409, 2.595, 1.946], [8.236, 9.309, 9.385], [4.073, 10.861, 10.362], [3.736, 6.906, 3.03], [10.39, 5.255, 7.074], [6.735, 9.302, 5.689], [10.836, 8.22, 7.213], [4.966, 7.803, 0.667], [8.152, 7.544, 7.349], [9.025, 5.351, 1.773], [4.028, 8.279, 5.447], [4.709, 3.273, 6.438], [1.18, 2.778, 2.606], [9.738, 7.657, 4.61], [7.615, 1.023, 10.319]], "Ta": [[5.806, 0.61, 9.667], [6.862, 6.036, 7.592], [1.402, 1.689, 9.078], [3.076, 2.269, 2.551], [7.985, 9.498, 0.69], [5.106, 9.627, 4.869], [8.098, 1.85, 3.615], [9.583, 8.128, 8.648], [0.084, 10.355, 6.719]]}}, "structure_relaxed_by_dft": {"cubic_cell_side_angstrom": 10.869, "positions_angstrom": {"Al": [[8.23, 2.185, 0.642], [5.328, 3.634, 0.214], [3.233, 6.809, 4.828], [7.371, 4.706, 2.086], [4.726, 6.27, 1.651]], "Hf": [[4.424, 6.712, 9.676], [9.818, 9.165, 3.443], [3.39, 1.901, 5.854], [0.619, 9.771, 0.577], [3.35, 4.814, 7.002], [2.001, 4.567, 10.829], [6.945, 9.337, 7.641], [5.815, 4.059, 4.686], [0.227, 6.668, 5.682], [10.388, 4.123, 2.821], [9.991, 6.601, 0.511], [10.819, 3.418, 6.156], [8.78, 1.272, 8.531], [3.122, 9.89, 8.705], [9.67, 4.365, 8.837], [4.312, 9.676, 1.178], [1.904, 7.159, 2.207], [0.352, 1.039, 3.901]], "O": [[1.602, 10.726, 9.98], [3.768, 3.511, 1.177], [1.756, 2.553, 10.661], [6.936, 0.594, 7.978], [9.077, 10.114, 7.224], [8.056, 9.304, 2.52], [7.36, 1.184, 2.027], [2.896, 1.433, 7.949], [6.004, 7.654, 8.575], [8.304, 7.711, 0.521], [7.641, 4.719, 8.619], [9.579, 10.462, 0.438], [0.049, 4.911, 4.618], [10.814, 8.288, 10.124], [4.441, 0.224, 5.691], [3.556, 0.682, 1.861], [4.205, 2.881, 3.904], [5.118, 9.639, 3.0], [2.913, 5.063, 9.146], [2.199, 6.328, 6.368], [0.331, 9.91, 4.859], [0.595, 3.202, 8.283], [0.759, 5.482, 1.766], [9.175, 0.284, 4.061], [3.016, 6.16, 0.72], [9.155, 2.808, 7.323], [4.238, 5.392, 5.206], [6.872, 5.298, 5.893], [3.058, 8.082, 9.295], [1.837, 9.993, 7.203], [5.246, 2.379, 9.857], [2.333, 1.227, 4.206], [5.089, 10.067, 8.254], [9.295, 6.418, 9.385], [9.249, 2.704, 10.002], [6.659, 2.05, 4.767], [0.117, 5.022, 10.311], [2.393, 8.923, 1.286], [2.026, 3.454, 6.131], [5.005, 5.577, 7.969], [10.797, 8.05, 1.852], [6.153, 10.124, 0.245], [5.331, 5.37, 0.065], [0.38, 10.589, 2.403], [5.848, 5.315, 2.707], [0.364, 1.284, 6.035], [1.56, 7.26, 4.173], [9.971, 2.667, 4.363], [6.991, 3.508, 0.831], [10.699, 0.62, 8.479], [7.765, 3.882, 3.584], [9.401, 2.568, 1.946], [8.21, 9.305, 9.366], [4.039, 10.833, 10.316], [3.725, 6.875, 3.038], [10.361, 5.241, 7.075], [6.726, 9.262, 5.663], [10.823, 8.209, 7.189], [4.956, 7.791, 0.668], [8.138, 7.512, 7.342], [8.989, 5.343, 1.746], [4.008, 8.265, 5.455], [4.703, 3.264, 6.427], [1.166, 2.802, 2.608], [9.712, 7.624, 4.607], [7.592, 1.004, 10.295]], "Ta": [[5.773, 0.613, 9.63], [6.85, 6.005, 7.596], [1.406, 1.68, 9.063], [3.056, 2.277, 2.543], [7.965, 9.542, 0.676], [5.091, 9.6, 4.851], [8.088, 1.837, 3.601], [9.554, 8.122, 8.619], [0.088, 10.327, 6.681]]}}, "run_times": ["melt and quench on the learned potential PET-MAD-S 1.6 (with VASP's single points, to correct its pressure), 6 runs (97 to 98 atoms): 3,229 to 3,578 s each on 4 vCPUs (Intel Xeon).", "r²SCAN+rVV10 relaxation in VASP, 6 runs (97 to 98 atoms): 219 to 1,880 s each on 16 vCPUs (AMD EPYC, Intel Xeon).", "r²SCAN response to a field in VASP, 4 runs (97 to 98 atoms): 876 to 1,807 s each on 16 vCPUs (AMD EPYC, Intel Xeon).", "r²SCAN+rVV10 force constants in VASP, 4 runs (97 to 98 atoms): 476 to 848 s each on 16 vCPUs (AMD EPYC, Intel Xeon).", "r²SCAN+rVV10 elastic constants in VASP, 6 runs (97 to 98 atoms): 1,050 to 1,612 s each on 16 vCPUs (AMD EPYC).", "HSE06 levels in VASP, 4 runs (97 to 98 atoms): 165 to 293 s each on 16 vCPUs (AMD EPYC, Intel Xeon).", "r²SCAN optical spectrum in VASP, 4 runs (97 to 98 atoms): 483 to 753 s each on 16 vCPUs (AMD EPYC)."]}